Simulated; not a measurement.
{"formula": "C14H12O3", "space_group": "P-1", "property": "relaxed structure and formation energy", "method": {"name": "r²SCAN+rVV10", "program": "dft", "known_error": "On molecular and organic crystals with hydrogen in our tests, none with a Hubbard U, it put 14 formation energies 0.1 eV per atom below their measured enthalpies, and made volumes 5% too small, on average. Its competing phases and elements may have used any of our builds. Put on one zero, their energies agreed within 0.13 meV per atom in nine of ten, but about one magnetic run in fifty ended in another state."}, "notes": ["DFT took every step of the relaxation. No distortion of lower symmetry was looked for, except any that an order of spins or orbitals brings, so the crystal may be unstable against one.", "The hull is built from a list of measured and predicted phases of these elements, in the same method. Most of those were relaxed by a learned potential and then loosely by DFT, which in a few left the potential's cell as it was.", "The formation energy leaves out zero-point energy, which matters with so much hydrogen.", "The cohesive energy is relative to free atoms, and not to free molecules.", "An organic compound can lie far above the hull and still keep, since its bonds change only over high barriers.", "The groups are judged by their atoms' distances, and leave out bonds to metals.", "A label such as C1 counts that element's sites, in the structure's order.", "The formation energy is relative to graphite, H₂ molecules and O₂ molecules.", "Our list of phases has no other structure of this formula, so none was compared.", "In a crystal of molecules, the gap in r²SCAN+rVV10 was typically 35 to 45% narrower than by G₀W₀ in our tests."], "caution": "Some of these results are doubtful; see the notes after them.", "values": {"formation_energy_eV_per_atom": -0.211, "energy_above_hull_meV_per_atom": 187, "cohesive_energy_eV_per_atom": 5.19, "band_gap_eV": 3.24, "gap_is_direct": true, "least_direct_gap_eV": 3.24, "density_g_per_cm3": 1.37, "volume_Å3_per_atom": 9.56, "magnetic_order": "none", "covalent_groups_of_non_metals_per_formula_unit": {"C14H12O3": 1}, "dimensions_of_bonding": 0, "is_polar": false, "nearest_neighbours_Å": {"H–O": 1.01, "C–H": 1.08, "C–O": 1.23, "C–C": 1.38}, "neighbours": {"C1 and C6": "1 O at 1.36 to 1.39 Å and 2 C at 1.39 to 1.41 Å", "C2 and C8": "3 C at 1.39 to 1.49 Å", "C3, C4, C5, C7, C9, C10, C12 and C14": "1 H at 1.08 Å and 2 C at 1.38 to 1.40 Å (C–C–C 119 to 122°)", "C11": "3 H at 1.09 Å and 1 C at 1.49 Å", "C13": "2 O at 1.23 and 1.32 Å (122° apart) and 1 C at 1.48 Å", "H1, H2, H3, H4, H5, H6, H7, H8, H9, H10 and H11": "1 C at 1.08 to 1.09 Å", "H12": "1 O at 1.01 Å, facing 1 O at 1.57 Å (O–H···O 175°)", "O1": "2 C at 1.36 and 1.39 Å (120° apart)", "O2": "1 C at 1.23 Å", "O3": "1 H at 1.01 Å and 1 C at 1.32 Å"}, "lowest_mixture_of_other_formulas": [{"formula": "C", "share_of_atoms": 0.431}, {"formula": "H2O", "space_group": "R-3", "share_of_atoms": 0.31, "formation_energy_eV_per_atom": -1.067, "structure_is_from": "the Materials Project"}, {"formula": "CH4", "space_group": "I-43m", "share_of_atoms": 0.259, "formation_energy_eV_per_atom": -0.258, "structure_is_from": "the Materials Project"}], "energy_above_that_mixture_meV_per_atom": 187}, "structure": {"cell": {"a": 7.164, "b": 7.399, "c": 11.843, "alpha": 95.95, "beta": 96.78, "gamma": 115.46}, "sites": [["C", "2i", 0.0288, 0.0578, 0.1756], ["C", "2i", 0.0269, 0.8008, 0.3803], ["C", "2i", 0.07, 0.6703, 0.7962], ["C", "2i", 0.0718, 0.3156, 0.5397], ["C", "2i", 0.0918, 0.8594, 0.7767], ["C", "2i", 0.0975, 0.2225, 0.7252], ["C", "2i", 0.0696, 0.4381, 0.1353], ["C", "2i", 0.1753, 0.1671, 0.1083], ["C", "2i", 0.1889, 0.3552, 0.0877], ["C", "2i", 0.2854, 0.4476, 0.5638], ["C", "2i", 0.2576, 0.9389, 0.4035], ["C", "2i", 0.3118, 0.3491, 0.7501], ["C", "2i", 0.3178, 0.093, 0.0632], ["C", "2i", 0.4067, 0.4622, 0.6683], ["H", "2i", 0.0215, 0.6952, 0.542], ["H", "2i", 0.0851, 0.5848, 0.1189], ["H", "2i", 0.1659, 0.6093, 0.7586], ["H", "2i", 0.2048, 0.9457, 0.7261], ["H", "2i", 0.297, 0.4366, 0.0335], ["H", "2i", 0.2896, 0.0941, 0.3929], ["H", "2i", 0.326, -0.0567, 0.4915], ["H", "2i", 0.3565, 0.5394, 0.5008], ["H", "2i", 0.337, 0.8879, 0.3433], ["H", "2i", 0.4001, 0.3608, 0.8336], ["H", "2i", 0.426, 0.4369, 0.3124], ["H", "2i", 0.4625, 0.8463, 0.0253], ["O", "2i", 0.0047, 0.8697, 0.189], ["O", "2i", 0.3204, 0.9322, 0.0795], ["O", "2i", 0.4485, 0.2173, 0.0045]], "relaxed_in": "r²SCAN+rVV10", "before_relaxation": {"source": "a measured one from the Crystallography Open Database", "space_group": "P-1", "cell": {"a": 7.09, "b": 7.482, "c": 12.68, "alpha": 95.34, "beta": 96.36, "gamma": 115.76}, "sites": [["C", "2i", 0.0429, 0.0695, 0.1778], ["C", "2i", 0.0485, 0.8149, 0.3698], ["C", "2i", 0.0543, 0.6628, 0.7963], ["C", "2i", 0.0551, 0.295, 0.5531], ["C", "2i", 0.0732, 0.8458, 0.775], ["C", "2i", 0.0773, 0.2046, 0.7243], ["C", "2i", 0.0784, 0.4382, 0.1354], ["C", "2i", 0.1812, 0.1708, 0.1098], ["C", "2i", 0.1934, 0.3541, 0.0887], ["C", "2i", 0.2687, 0.4147, 0.5719], ["C", "2i", 0.2848, 0.944, 0.3847], ["C", "2i", 0.2915, 0.3231, 0.7426], ["C", "2i", 0.32, 0.0953, 0.0626], ["C", "2i", 0.3863, 0.4283, 0.6654], ["H", "2i", 0.0237, 0.7138, 0.5126], ["H", "2i", 0.0904, 0.5619, 0.1209], ["H", "2i", 0.1318, 0.6065, 0.7642], ["H", "2i", 0.1639, 0.9132, 0.7289], ["H", "2i", 0.2815, 0.4218, 0.0417], ["H", "2i", 0.3204, 0.0054, 0.3218], ["H", "2i", 0.3282, 0.0467, 0.4461], ["H", "2i", 0.3334, 0.4873, 0.5196], ["H", "2i", 0.3566, 0.8624, 0.3957], ["H", "2i", 0.3727, 0.3321, 0.8075], ["H", "2i", 0.4677, 0.4905, 0.3224], ["H", "2i", 0.4958, 0.8517, 0.023], ["O", "2i", 0.018, 0.8823, 0.1911], ["O", "2i", 0.3267, 0.9402, 0.0839], ["O", "2i", 0.4349, 0.202, 0.0004]]}}, "measured": ["The calculation began from the structure of COD 2230508 (Xu et al., Acta Crystallographica E, 2011, doi:10.1107/S1600536811017119)."], "notes_on_the_results": {"notes": ["Its volume ends 7% smaller and its cell's c ends 7% shorter than in the measured structure from which it began. The calculation leaves out thermal and zero-point expansion.", "The strongest bonds, judged by their lengths, form separate C₁₄H₁₂O₃ groups, and the shortest contact between those is H–O at 1.57 Å. Between atoms other than H it is O–O at 2.59 Å.", "Started from a learned potential's guess instead, DFT ends with 46 of the 58 atoms over 0.15 Å from the places that are given, by up to 1.92 Å for H, in a cell that is strained by up to 10%. That is 40 meV lower for all 58 atoms together, though on another k-mesh.", "No moments survive from a start with parallel spins.", "The band gap is direct, at Γ."]}, "run_times": {"relaxation_and_ground_state": ["The learned potential PET-MAD, first guess at the structure, which DFT may not use (58 atoms): 34 s on 4 vCPUs (AMD EPYC).", "r²SCAN+rVV10 single point, 2 runs (58 atoms, 18 k-points, spin-polarised): 14 to 18 s each on 16 vCPUs (Intel Xeon).", "r²SCAN+rVV10 relaxation, 7 runs (58 atoms): from 5 s (12 k-points, 2 steps) to 46 s (12 k-points, 19 steps) on 16 vCPUs, summing to 2.8 min.", "r²SCAN+rVV10 single point with band energies, 2 runs (58 atoms, 18 k-points): 7 s (bands at 7 k-points) and 22 s (bands at 86 k-points) on 16 vCPUs (Intel Xeon).", "Together these used 64 vCPU-minutes."]}}